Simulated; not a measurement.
{"formula": "Y3RuIn2", "space_group": "Cmmm", "property": "optical response and colour of a metal", "method": {"name": "r²SCAN", "program": "dft", "known_error": "In our tests on 21 metals, its reflectance near 633 nm missed the measured one by 4 percentage points in the median, but by 19 to 28 in copper, TiN and AuAl₂, and in an earlier test by 38 in VN."}, "notes": ["The spectrum is that of independent particles, without local fields or spin–orbit coupling. The free electrons' damping isn't calculated, but taken as 0.1 eV. The transitions between bands are smeared by 0.1 eV, and their lifetimes, which would smooth peaks and dips, are left out.", "A reflectance is a flat surface's at normal incidence, and the colour is that of its mirror reflection in daylight. They and ε are means over polarisations. The film is free-standing and has that mean ε, and the sunlight is AM1.5G. The sphere is far smaller than the wavelength, and a value for a range is a mean over photon energy. The dip is the lowest clear local minimum from 390 to 750 nm, and its place is only rough.", "The lowest plasmon is taken as the first energy at which ε₁ rises through zero with an ε₂ under 2, or under 5 if that zero is sharp. The strongest peak of energy loss can lie far higher. Over 8 eV ε₁ often grazes zero, so the plasmon can be many eV wide, and another zero could have counted. Its energy hasn't been tested against measurement."], "structure": {"cell": {"a": 5.092, "b": 15.172, "c": 7.486}, "sites": [["Y", "4k", 0, 0, 0.2344], ["Y", "8n", 0, 0.3254, 0.2236], ["Ru", "4i", 0, 0.1625, 0], ["In", "2b", 0.5, 0, 0], ["In", "2c", 0.5, 0, 0.5], ["In", "4j", 0, 0.164, 0.5]], "relaxed_in": "r²SCAN", "starting_structure": "a calculated one from the Alexandria database"}, "values": {"unscreened_plasma_energy_of_free_electrons_eV": 2.91, "least_unscreened_plasma_energy_over_polarisations_eV": 2.72, "polarisation_of_plasmon_and_onset": "along a", "lowest_plasmon_eV": 12.65, "interband_onset_eV": null, "reflectance_percent": {"450 nm": 52, "550 nm": 49, "633 nm": 50, "650 nm": 50}, "permittivity_at_633_nm": {"ε1": 2.7, "ε2": 19}, "dip_in_reflectance": {"wavelength_nm": 540, "reflectance_percent": 48}, "interband_ε2": {"0.5 eV": 38, "0.75 eV": 45, "1 eV": 37, "1.25 eV": 28, "1.5 eV": 23, "2 eV": 18, "3 eV": 16, "5 eV": 6.8}, "colour_CIELAB": {"L*": 76, "a*": 2, "b*": -3, "C*": 3}, "sunlight_absorbed_by_an_opaque_piece_percent": 45, "daylight_through_a_10_nm_film_percent": 25, "width_of_hyperbolic_range_eV": 0.0, "absorption_of_a_small_sphere_in_water_um2_per_um3": {"400 to 700 nm": 13, "700 to 1350 nm": 5.6}, "mean_interband_ε2_from_800_to_2500_nm": 35}, "ground_state": {"method": "r²SCAN", "program": "dft", "energy_above_hull_meV_per_atom": 30, "magnetic_order": "none"}, "notes_on_the_results": {"notes": ["The free electrons' plasma energy is 2.91 eV (3.2 along a, 2.7 along b and 2.8 along c). The plasmon is given for light polarised along a, where the crystal conducts best. That polarisation's ε₁ first rises through zero at 0.73 eV, but with an ε₂ of 36 that is too damped to count as a plasmon. The lowest zero that is sharp, or has little loss, is the plasmon at 12.65 eV.", "For light polarised along a, the ε₂ of the transitions between bands is already over 1 at 0.3 eV, the lowest energy that is looked at, so no onset is given. A clear window, in which it stays under 1 just above the plasmon, is looked for only where the plasmon lies under 5 eV.", "At 633 nm, depending on the polarisation, it reflects 49% along a, 52% along b and 50% along c, a contrast of 3 points.", "The absorption of a small sphere of it in water has no strong, clear peak between 0.5 and 5 eV, but rises to 78 μm² per μm³ by 5 eV. The sphere's plasmon needs ε₁ near −3.5 and a small ε₂.", "From 0.88 eV to 1.69 eV, ε₁ is negative for one polarisation and positive for another, and that is the widest of several such stretches. But to count as hyperbolic it has to be larger in size than ε₂ in both, and no such range is 0.05 eV wide. Within that stretch it comes nearest at 1.24 eV, where ε is 3.8 + 27i along a, 1.1 + 32i along b and −4.7 + 28i along c."]}, "run_times": {"this_property": ["r²SCAN single point with independent-particle optics (12 atoms, 192 k-points, 96-point k-mesh for the optics, 197 bands, k·p interpolation between the k-points): 3.0 min on 4 vCPUs (AMD EPYC)."]}}